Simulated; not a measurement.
{"formula": "Mg2GaSbN4", "space_group": "Pmn2_1", "property": "point defect", "of": {"defect": "Si on Ga's site"}, "method": {"name": "DD-RSH-CAM supercell at one k-point, with the atoms held where r²SCAN left them after a search in PBEsol, and corrected for its size", "program": "VASP 6.6.1, with our DFT code for the band gap and the permittivities, and pydefect 0.10.1 for the correction", "known_error": "Seventeen donors' levels were 0.19 eV from measured ones on average, but the six deeper than 0.1 eV were 0.4 off and the worst 1.7."}, "notes": ["Charges from +1 to −1 were calculated, in a supercell of 64 atoms whose images lie 10.3 Å apart. There, at one mean-value k-point, away from Γ, VASP relaxed eleven defect structures with PBEsol, and then, with r²SCAN, the best at each charge that the defect held. A relaxation stops, often at its first step in the second functional, once it is predicted to gain under 4 meV more in the first or 8 meV in the second, and that gain is counted. One that runs out of steps may have up to 50 meV left. The size correction (after Kumagai and Oba) uses a static permittivity of 7.9 to 9.8 by axis.", "VASP then ran DD-RSH-CAM on three of the defect's structures and on the perfect cell, with the atoms held. Those are the states that were stable in r²SCAN or might become so, and the hybrid hasn't tested any other charge. The valence-band top is the perfect cell's highest level, moved by r²SCAN's step from its k-point to the true top, and the gap of 3.2 eV is DD-RSH-CAM's by our DFT code. These values leave out spin–orbit coupling, which hardly changes the ground state's gap. DD-RSH-CAM's share of exact exchange falls from 100% at short range to 19% at long range, which is the inverse of the crystal's electronic permittivity, and is half way between at 0.4 Å.", "Only the nearest neighbours are listed, so longer bonds may be left out.", "A shallow level's depth isn't the hybrid's own, since the model takes its mass and permittivity from the study in r²SCAN.", "The remaining notes are on the crystal's structure and ground state.", "The gap in r²SCAN is typically 20 to 30% too narrow, by our tests."], "values": {"host_band_gap_eV": 3.22, "stable_charges": [1, 0], "transition_levels": [{"charges": "+1/0", "above_valence_band_eV": 3.19, "below_conduction_band_eV": 0.03, "kind": "shallow donor"}]}, "structure": {"cell": {"a": 6.55, "b": 5.872, "c": 5.34}, "sites": [["Mg", "4b", 0.2497, 0.1658, 0], ["Ga", "2a", 0, 0.3377, 0.4949], ["Sb", "2a", 0, 0.6579, 0.9945], ["N", "2a", 0, 0.3436, 0.1298], ["N", "2a", 0, 0.6499, 0.6212], ["N", "4b", 0.2482, 0.1757, 0.6063]], "relaxed_in": "r²SCAN", "starting_structure": "a calculated one from the Alexandria database"}, "ground_state": {"method": "r²SCAN", "program": "our DFT code", "energy_above_hull_meV_per_atom": 0, "magnetic_order": "none"}, "notes_on_the_results": {"notes": ["As the Fermi level rises through the gap, the defect's charge goes from +1 to 0. (+1/0) is shallow: no deeper state of its electron was found, and a hydrogen-like model with a calculated band mass of 0.2 free-electron masses binds it by roughly 0.034 eV. No negative state was found to be stable in the gap (though the crossing (+1/−1) lies only 0.49 eV inside the conduction band).", "Counting from the valence-band top, the study from r²SCAN's energies, in HSE06's gap of 2.6 eV, has (+1/0) shallow, about 0.034 eV from the conduction-band bottom by a hydrogen-like model.", "At a charge of +1, it has 4 N at 1.76 to 1.79 Å, where Ga had 4 N at 1.95 to 1.98 Å.", "In DD-RSH-CAM some of the charge is in a band at a charge of 0, so that state is left out.", "At a charge of −1 the extra electrons spread widely from each of the search's usual starting structures that settled in PBEsol, whose conduction band lies too low. So four distorted starting structures were relaxed again at a k-point where that band lies 0.68 eV higher. The lowest structure that kept those electrons localised was relaxed in r²SCAN at the usual k-point, and kept them there too.", "These further numbers aren't settled. A state at a charge of 0 isn't counted, since some of the charge is in a band. If it is counted, then by DD-RSH-CAM's own states, at +1, 0 and −1, (+1/0) lies 0.34 eV inside the conduction band. The energy of so spread an electron depends on the cell. At its one k-point, the perfect crystal's lowest empty level lies 0.99 eV above the conduction-band bottom, and the electron gains up to 0.37 eV by exchange with itself."]}, "run_times": {"this_property": ["Our DFT code, r²SCAN DFPT permittivity and Born charges with their ground state (16 atoms, 72 k-points, 336-point k-mesh for the density and further k-points of its own for the field's response): 70 s on 16 vCPUs (AMD EPYC).", "Our DFT code, RPA@r²SCAN dielectric matrix at one q-point with its ground state (16 atoms, 2 k-points, 857 empty bands, 150 eV screening cutoff): 16 s on 16 vCPUs (AMD EPYC).", "Our DFT code, DD-RSH-CAM single point (16 atoms, 54 k-points): 57 s on 16 vCPUs (AMD EPYC).", "Our DFT code, DD-RSH-CAM's screened stand-in single point with band energies (16 atoms, 54 k-points, bands at 2 k-points): 91 s on 16 vCPUs (AMD EPYC).", "Our DFT code, r²SCAN single point (16 atoms, 48 k-points): 5 s on 4 vCPUs (AMD EPYC 9R45).", "Our DFT code, HSE06 single point with band energies (16 atoms, 54 k-points, bands at 2 k-points): 60 s on 16 vCPUs (AMD EPYC).", "Our DFT code, r²SCAN single point with band energies (16 atoms, 108 k-points, bands at 4 k-points): 16 s on 4 vCPUs (AMD EPYC).", "Our DFT code, r²SCAN DFPT Γ-point phonons, permittivity and Born charges with their ground state (16 atoms, 72 k-points, 336-point k-mesh for the density and further k-points of its own for the field's response): 1.8 min on 16 vCPUs (AMD EPYC).", "pydefect, finite-size charge corrections, 16 runs: 2 s each on 4 vCPUs (Intel Xeon), summing to 32 s.", "Its runs, timed or not, include those on the perfect crystal, and the semilocal search for the defect's structures."]}}